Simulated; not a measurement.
{"formula": "NaLaMo2O8", "space_group": "I-4", "property": "band gap", "method": {"name": "HSE06, without phonons or spin–orbit coupling, but for the values that name the coupling", "program": "dft"}, "notes": ["Coordinates of k are in the reciprocal axes of the conventional cell."], "structure": {"cell": {"a": 5.343, "c": 11.607}, "sites": [["Na", "2a", 0, 0, 0], ["La", "2c", 0, 0.5, 0.25], ["Mo", "2b", 0, 0, 0.5], ["Mo", "2d", 0, 0.5, 0.75], ["O", "8g", 0.1421, 0.2351, 0.4142], ["O", "8g", 0.1464, 0.7392, 0.8321]], "relaxed_in": "r²SCAN", "starting_structure": "a calculated one from the Alexandria database"}, "values": {"band_gap_eV": 4.99, "gap_type": "indirect", "valence_top_at": "Γ", "conduction_bottom_at": "zone-boundary point k = (0, 0, 1)", "least_direct_gap_eV": 5.05, "least_direct_gap_at": "zone-boundary point k = (0, 0, 1)", "band_gap_with_spin_orbit_eV": 4.98}, "ground_state": {"method": "r²SCAN", "program": "dft", "energy_above_hull_meV_per_atom": 0, "band_gap_eV": 3.94, "magnetic_order": "none"}, "notes_on_the_results": {"notes": ["The gap with spin–orbit coupling is HSE06's, less the 0.01 eV that the coupling takes from the gap in r²SCAN on this structure."], "on_the_method": {"known_error": "In our tests on 35 oxides of early transition metals to which it gave over 4 eV, HSE06's gap was always wider than the measured one, mostly an edge of absorption, by 1.0 eV on average."}}, "run_times": {"this_property": ["HSE06 single point with band energies (12 atoms, 32 k-points, bands at 4 k-points): 26 s on 16 vCPUs (Intel Xeon).", "r²SCAN+SOC single point with band energies (12 atoms, 75 k-points, with a search for the band edges over many further k-points): 18 s on 16 vCPUs (AMD EPYC).", "Together these used 12 vCPU-minutes.", "Of these, the runs added for a study of the band edges with spin–orbit coupling (methods run: r²SCAN+SOC) used 4.8 vCPU-minutes.", "A calculation may also rest on runs that weren't added for it."]}}